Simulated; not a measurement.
{"formula": "V2NiAl", "space_group": "P4/mmm", "property": "electric field gradients and quadrupole couplings", "method": {"name": "r²SCAN", "program": "our DFT code", "known_error": "In our tests on 74 crystals, none a known magnet or with a U, 83 quadrupole couplings lay typically 10% from the measured ones, but small ones can be far off, and in four salts with nearly degenerate d orbitals Fe's Mössbauer splittings were mostly 1.6 to 3 times too large."}, "notes": ["The gradients are for atoms at rest. Vzz is the tensor's principal value of largest size. A coupling is the size of eQVzz/h, for the isotope's tabulated quadrupole moment Q (Stone, IAEA, INDC(NDS)-0833, 2021).", "The gradient at Ni is less sure than the known error says. In our repeats of gradients over 0.3 × 10²¹ V/m² that passed our other checks, our DFT code's and VASP's sizes differed by over a quarter at 17 of 48 sites of Ni and 12 of 44 of Ir, against 4% of all others.", "The gradients are those of the magnetic state, whose order, uneven filling of the orbitals or slight distortion can give a site a gradient or an asymmetry that the structure's symmetry forbids. Where it makes a site's atoms differ, the largest is given. An NQR line leaves out the hyperfine field of that order, which would split it.", "The remaining notes are on the crystal's structure and ground state.", "r²SCAN can give a metal moments that are too large, or that the real one lacks, and can choose the wrong order."], "caution": "Some of these results are doubtful; see the notes after them.", "structure": {"cell": {"a": 3.516, "c": 4.176}, "sites": [["V", "2e", 0, 0.5, 0.5], ["Ni", "1a", 0, 0, 0], ["Al", "1c", 0.5, 0.5, 0]], "relaxed_in": "r²SCAN", "starting_structure": "a calculated one from the Alexandria database"}, "values": {"sites": {"V": {"Vzz_1e21_V_per_m2": 1.3, "asymmetry": 1.0, "isotope": "51V", "quadrupole_coupling_size_MHz": 1.63, "highest_NQR_line_MHz": 0.312}, "Ni": {"Vzz_1e21_V_per_m2": -3.18, "asymmetry": 0.0, "isotope": "61Ni", "quadrupole_coupling_size_MHz": 12.5, "highest_NQR_line_MHz": 6.23}, "Al": {"Vzz_1e21_V_per_m2": -1.72, "asymmetry": 0.0, "Vzz_axis": "along c", "isotope": "27Al", "quadrupole_coupling_size_MHz": 6.11, "highest_NQR_line_MHz": 1.83}}}, "ground_state": {"method": "r²SCAN", "program": "our DFT code", "energy_above_hull_meV_per_atom": 72, "magnetic_order": "antiferromagnetic"}, "notes_on_the_results": {"notes": ["By Löwdin's projections, Al's p orbital along the axis of Vzz holds 1.00 electrons, and the two across it 0.86 each on average. These counts move charge from anions to cations, so they compare only between sites with like neighbours, and to about 0.03 electron. In our tests an imbalance of under 0.2 electron followed the gradient poorly.", "At V and Ni, a coarser mesh of k-points may change the gradient by up to a quarter, or by 0.04 × 10²¹ V/m² where it is small.", "Where the asymmetry is near 1, Vzz's sign and axis say little."]}, "run_times": {"this_property": ["Our DFT code, r²SCAN single point with electric field gradients, 2 runs (8 atoms, spin-polarised): 24 s (1,800 k-points) and 39 s (3,888 k-points) on 16 vCPUs (AMD EPYC).", "Our DFT code, r²SCAN single point (8 atoms, 784 k-points, spin-polarised): 43 s on 4 vCPUs (AMD EPYC).", "Together these used 20 vCPU-minutes."]}}